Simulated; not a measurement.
{"formula": "Rb2Mn(SeO4)2·6H2O", "space_group": "P2_1/c", "property": "relaxed structure and formation energy", "method": {"name": "r²SCAN+U (U = 1.7 eV on Mn)", "program": "dft", "known_error": "On oxides and halides with a U in our tests, it missed measured formation enthalpies by 0.03 eV per atom and volumes by 1% on average. Its competing phases and elements may have used any of our builds. Put on one zero, their energies agreed within 0.13 meV per atom in nine of ten, but about one magnetic run in fifty ended in another state."}, "notes": ["A learned potential took the relaxation's first steps, and DFT finished it. No distortion of lower symmetry was looked for, except any that an order of spins or orbitals brings, so the crystal may be unstable against one.", "The hull is built from a list of measured and predicted phases of these elements, in the same method. Most of those were relaxed by a learned potential and then loosely by DFT, which in a few left the potential's cell as it was.", "The energies of the metals with a U, and of O₂, F₂ and Cl₂, each have a shift that is fitted to measured formation enthalpies.", "The formation energy leaves out zero-point energy, which matters with so much hydrogen.", "A label such as H1 counts that element's sites, in the structure's order.", "The formation energy is relative to bcc Rb, Mn's fitted energy, H₂ molecules, trigonal Se and O₂'s fitted energy.", "Our list of phases has no other structure of this formula, so none was compared.", "In our tests on oxides of divalent Mn or Ni, the gap in r²SCAN with a U was mostly too narrow, by up to 1.8 eV.", "r²SCAN+U can choose the wrong magnetic order, or give one to a crystal that really has none."], "caution": "Some of these results are doubtful; see the notes after them.", "structure": {"cell": {"a": 6.385, "b": 12.716, "c": 9.4, "beta": 104.86}, "sites": [["Rb", "4e", 0.3433, 0.156, 0.6364], ["Mn", "2a", 0, 0, 0], ["H", "4e", 0.0077, 0.6884, 0.6516], ["H", "4e", 0.0746, 0.5999, 0.7716], ["H", "4e", 0.1001, 0.1266, 0.2489], ["H", "4e", 0.321, 0.0907, 0.2165], ["H", "4e", 0.3348, 0.6432, 0.5243], ["H", "4e", 0.345, 0.5618, 0.4012], ["Se", "4e", 0.2711, 0.6357, 0.0931], ["O", "4e", 0.0221, 0.1152, 0.8262], ["O", "4e", 0.0392, 0.678, 0.1202], ["O", "4e", 0.1713, 0.1125, 0.1702], ["O", "4e", 0.2294, 0.5666, 0.9409], ["O", "4e", 0.3016, 0.5698, 0.4936], ["O", "4e", 0.3992, 0.5602, 0.2312], ["O", "4e", 0.4296, 0.7368, 0.0854]], "relaxed_in": "r²SCAN+U (U = 1.7 eV on Mn)", "before_relaxation": {"source": "a calculated one from the Materials Project", "space_group": "P2_1/c", "cell": {"a": 6.506, "b": 13.014, "c": 9.576, "beta": 105.09}, "sites": [["Rb", "4e", 0.3445, 0.1486, 0.6259], ["Mn", "2a", 0, 0, 0], ["H", "4e", 0.0086, 0.6875, 0.6498], ["H", "4e", 0.0751, 0.6017, 0.7714], ["H", "4e", 0.1056, 0.1289, 0.2461], ["H", "4e", 0.3277, 0.0934, 0.215], ["H", "4e", 0.3344, 0.6414, 0.5229], ["H", "4e", 0.3401, 0.563, 0.3964], ["Se", "4e", 0.2681, 0.6423, 0.0964], ["O", "4e", 0.017, 0.1144, 0.8281], ["O", "4e", 0.0367, 0.6821, 0.1261], ["O", "4e", 0.1759, 0.1114, 0.1693], ["O", "4e", 0.2247, 0.5745, 0.9436], ["O", "4e", 0.2961, 0.5699, 0.488], ["O", "4e", 0.4005, 0.5654, 0.2322], ["O", "4e", 0.4261, 0.7433, 0.0892]]}}, "values": {"formation_energy_eV_per_atom": -1.27, "energy_above_hull_meV_per_atom": 0, "band_gap_eV": 3.02, "gap_is_direct": false, "least_direct_gap_eV": 3.06, "density_g_per_cm3": 2.79, "volume_Å3_per_atom": 11.9, "magnetic_order": "ferromagnetic", "kind_of_order_is_decided_in_this_method": false, "net_moment_μB_per_formula_unit": 5.0, "dimensions_of_bonding": 3, "is_polar": false, "nearest_neighbours_Å": {"H–O": 0.98, "Se–O": 1.64, "Mn–O": 2.14, "Rb–O": 2.88}, "neighbours": {"Rb": "8 O at 2.88 to 3.35 Å [2 more O at 3.72 to 3.79 Å]", "Mn": "6 O (2 at 2.14, 2 at 2.21 and 2 at 2.23 Å) [MnO₆ octahedron]", "H1, H2, H5 and H6": "1 O at 0.98 to 0.99 Å, facing 1 O at 1.69 to 1.74 Å (O–H···O 172 to 176°)", "H3 and H4": "1 O at 0.98 Å, facing 1 O at 1.77 to 1.81 Å (O–H···O 169°)", "Se": "4 O (1 at 1.64 and 3 at 1.65 Å) [SeO₄ tetrahedron]", "O1 and O3": "2 H at 0.98 to 0.99 Å (106 to 108° apart), 1 Mn at 2.21 to 2.23 Å and 1 Rb at 3.09 to 3.19 Å", "O2 and O6": "1 Se at 1.65 Å and 1 Rb at 2.88 to 2.97 Å", "O4 and O7": "1 Se at 1.64 to 1.65 Å and 2 Rb at 2.98 to 3.35 Å", "O5": "2 H at 0.98 Å (106° apart) and 1 Mn at 2.14 Å"}, "shortest_distances_of_other_pairs_Å": {"Rb–Se": 3.68}, "lowest_mixture_of_other_formulas": [{"formula": "H2O", "space_group": "Cmc2_1", "share_of_atoms": 0.572, "formation_energy_eV_per_atom": -1.094, "structure_is_from": "the Materials Project"}, {"formula": "Rb2SeO4", "space_group": "Pnma", "share_of_atoms": 0.157, "formation_energy_eV_per_atom": -1.632, "structure_is_from": "the Materials Project"}, {"formula": "Mn(SeO3)2", "space_group": "P2_1/c", "share_of_atoms": 0.139, "formation_energy_eV_per_atom": -1.211, "structure_is_from": "the Materials Project"}, {"formula": "Rb3HSe2O8", "space_group": "C2/c", "share_of_atoms": 0.079, "formation_energy_eV_per_atom": -1.461, "structure_is_from": "the Materials Project"}, {"formula": "RbMn6O12", "space_group": "P-1", "share_of_atoms": 0.053, "formation_energy_eV_per_atom": -1.944, "structure_is_from": "the Materials Project"}], "energy_above_that_mixture_meV_per_atom": -1}, "measured": ["Measured at an unlisted temperature: a = 6.379 Å, b = 12.760 Å, c = 9.450 Å and β = 105.19° (Euler et al., Zeitschrift für Kristallographie - New Crystal Structures 218, 265, 2003; COD 8100423). The relaxed volume is 0.6% smaller. In the measured cell, the relaxed fractional coordinates put every atom but H within 0.06 Å of its measured place, and every H within 0.38 Å. A measured place of H is often rough, above all where it was found with X-rays, which hardly see H and put it too near the atom that it is bonded to.", "Measured: density 2.763 g/cm³."], "notes_on_the_results": {"notes": ["The lowest orders that were compared lie within 1 meV per magnetic atom of each other, so in this method the crystal would order only below about 10 K, if at all, unless other pairs of spins couple more strongly.", "The relaxed crystal is itself among the listed phases, one from the Materials Project, and the Materials Project or the COD lists a sample in its space group.", "The magnetic order is undecided, since the lowest states are too close to rank with confidence.", "Occupations of the d shells' natural orbitals, out of 1 for each spin, with U = 1.7 eV on Mn: Mn, majority 1.00 × 3, 0.99 × 2 and minority 0.09, 0.07, 0.02, 0.01 × 2.", "The band gap is indirect, from the zone-boundary point k = (0.5, 0, 0) to Γ. Both edges of the gap belong to the majority spin. The least direct gap within one spin lies at Γ. Here k is in the reciprocal axes of the conventional cell."]}, "run_times": {"relaxation_and_ground_state": ["The learned potential PET-OMat, first guess at the structure, which DFT may not use (62 atoms): 14 s on 4 vCPUs (Intel Xeon).", "r²SCAN+U single point, 11 runs (spin-polarised): from 15 s (62 atoms, 12 k-points, light settings) to 50 s (62 atoms, 48 k-points) on 16 vCPUs (AMD EPYC), summing to 4.7 min.", "r²SCAN+U relaxation (62 atoms, 12 k-points, spin-polarised, 6 steps): 32 s on 16 vCPUs (AMD EPYC).", "r²SCAN+U single point with band energies, 2 runs (62 atoms, 48 k-points, spin-polarised): 56 s (bands at 20 k-points) and 1.7 min (bands at 69 k-points) on 16 vCPUs (AMD EPYC).", "Together these used 2.1 vCPU-hours."]}}